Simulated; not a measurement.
{"formula": "Ni9GaAl2", "space_group": "P4/mmm", "property": "Bader charges", "method": {"name": "r²SCAN, with Bader's analysis of the density", "program": "our DFT code", "known_error": "In our tests on over 100 crystals, our DFT code's and VASP's mean charges of an element differed by 0.01 e in the median, and by about 0.3 e at most, in perchlorates, where our DFT code's match a calculation with all the electrons."}, "notes": ["Sites are numbered by element in the order of the structure's list, and are given only where an element's atoms differ by 0.05 e or more.", "A Bader charge is not an oxidation state: in a salt it's usually smaller, and in an alloy it also counts how the atoms share the space.", "Our own script averages the atoms' charges, and gives any maximum of the density on a bond between two like atoms of a non-metal or metalloid to those atoms.", "Electrons between the atoms, as in an electride, count as an atom's unless the density has a maximum there.", "The remaining notes are on the crystal's structure and ground state.", "r²SCAN can give a metal moments that are too large, or that the real one lacks, and can choose the wrong order."], "values": {"mean_charges_e": {"Ni": -0.51, "Ga": 0.46, "Al": 2.05}, "charges_of_unlike_sites_e": {"Ni1": -0.17, "Ni2": -0.68, "Ni3": -0.67, "Ni4": -0.42}, "mean_basin_volumes_Å3": {"Ni": 12.4, "Ga": 10.9, "Al": 5.0}}, "structure": {"cell": {"a": 3.53, "c": 10.597}, "sites": [["Ni", "1a", 0, 0, 0], ["Ni", "2e", 0, 0.5, 0.5], ["Ni", "2g", 0, 0, 0.3335], ["Ni", "4i", 0, 0.5, 0.1674], ["Ga", "1c", 0.5, 0.5, 0], ["Al", "2h", 0.5, 0.5, 0.3336]], "relaxed_in": "r²SCAN", "starting_structure": "a calculated one from the Alexandria database"}, "ground_state": {"method": "r²SCAN", "program": "our DFT code", "energy_above_hull_meV_per_atom": 0, "magnetic_order": "ferromagnetic"}, "run_times": {"this_property": ["Our DFT code, r²SCAN single point with Bader charges (12 atoms, 726 k-points, spin-polarised): 36 s on 16 vCPUs (AMD EPYC)."]}}